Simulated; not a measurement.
{"film": "amorphous InGaZnO₄", "defect": "one added H", "method": "Plane-wave PAW DFT in VASP 6.6.1, with the potentials In_d, Ga_d_GW, Zn, O and H, at 450 eV, in a periodic amorphous cell of about 72 metal atoms, made self-consistent at the one k-point (¼, ¼, ¼). Each run begins with a rough one in PBEsol, which in a charged cell gives a BRMIX warning, as it starts from neutral atoms. Every run is a single point at a structure that r²SCAN relaxed in our DFT code, in a cell that a learned potential had quenched. A defect's structure is a minimum from a search about one site. It needn't be the lowest there, nor its charge the stable one. The cell has one defect for about 100 O, and a uniform background cancels any charge. Its O are matched to the perfect film's by the least movement, which also names any vacant site, and a distance from the defect is from the nearest of that site and its H. r²SCAN and LAK are meta-GGAs, and HSE06 is a screened hybrid. A shift is a core electron's binding energy, as XPS sees it, less its element's mean in the perfect cell. An initial-state shift has no hole, and is that of the depth of r²SCAN's 1s level, for the metals too. A shift with the hole comes from the cost in total energy of taking an electron from one atom's O 1s, In 3d, Ga 2p or Zn 2p shell and out of the cell, while the valence electrons relax, without spin, and the atoms and the other core electrons are held. That cost less the 1s level's depth is set against its mean over eight O, or two atoms of that metal, drawn at random from the perfect cell, and the difference is added to the initial-state shift. A defect's cell is aligned with the perfect one on the levels of the half of the atoms that lie furthest from the defect. The atoms described are any hydroxyl's O, the nearest metal to any H on metal and, where electrons are trapped, the nearby metal or pair of metals whose spheres gain most s electrons in r²SCAN. Beside an H, those must also match the metals that hold the electrons in our DFT code. If that leaves no O or no metal, the most changed one is added, which is that within 4 Å whose 1s level the defect moves most, up or down. In, Ga and Zn count as bonded to O within 2.65, 2.35 and 2.5 Å, and to H within 2.45, 2.2 and 2.25, and H to O within 1.3.", "film's_making": "The film is modelled by 8 cubic, periodic and stoichiometric cells of 168 atoms, with no surface and no hydrogen of their own. A learned potential cooled each from a melt, at 10 K/ps from 1,900 to 700 K, at no pressure. r²SCAN relaxed the cells to zero pressure, though a cube keeps a shear stress of about 1 GPa, and aged them: it put a vacancy (neutral, and +2) or a proton at each O, or a hydride beside each metal atom, relaxed, undid that and relaxed again, and kept any form that was over 0.04 eV lower with no O–O or metal–metal bond. A wider search can still find lower ones. A sputtered or ALD film isn't made so, and its structure may differ.", "known_errors": "An initial-state shift can have the wrong sign beside a defect: in our first 450 or so defects, r²SCAN's hole added 0.4 to 1.0 eV at a hydroxyl, and took 0.3 to 1.0 eV from a metal with trapped electrons, 0.2 ± 0.1 from a hydride's metal and 0.1 ± 0.2 from an O beside a vacancy. Beside a charged defect that was alone, with no free carriers, the shifts would be roughly 0.2 eV higher for each positive charge and lower for each negative one, which can be 100% of them, and that isn't added. The few drawn atoms leave the zero of the shifts with a hole unsure by about 0.04 eV, or 8% of a shift of 0.5 eV. In five defects' cells, a cutoff of 600 eV or four k-points moved r²SCAN's shifts by at most 0.01 eV, or 2% of their mean size. Between gases, such shifts were within about 5% of those of PySCF with all electrons, though each metal had only two or three gases. No larger cell was tried, and no second code has repeated a film.", "lab_check": "Against hydroxyls' measured O 1s shifts in eight crystalline hydroxides and oxyhydroxides, r²SCAN's were 14% (0.16 eV) off on average, mostly too small, which passes our bar of 25%. LAK's and HSE06's were 12% off. In amorphous InGaZnO₄, ZnGa₂O₄ and ZnAl₂O₄, seven separations of O 1s from a metal's line, less the same in that metal's own oxide, were 92% (0.23 eV) off in r²SCAN, which misses that bar, though the sources themselves scatter by 0.1 to 0.3 eV. The shifts of metal–metal bonds in GaSe and InSe had the right sign and were 33% too small, but are too few for a test. No shift at a vacancy or a hydride was checked.", "series": "XPS shifts: added H atoms in amorphous InGaZnO₄", "cell": {"name": "cell 8, site 121", "atoms_with_no_defect": "In24 Ga24 Zn24 O96", "side_Å": 12.92, "film's_density_g/cm³": 5.84}, "charge": "−1", "hydrogen_is": "a hydroxyl", "atoms_within_4_Å_of_the_defect_or_described_below,_by_their_numbers_in_this_cell,_xyz_in_Å": "H 168: 0.00 0.00 0.00; O 83: -0.35 -0.27 0.87; O 76: 1.32 0.35 -1.36; O 119: -0.16 2.44 0.23; O 99: -1.53 0.70 -1.89; In 16: 0.10 1.45 2.10; Zn 70: -1.67 -1.77 0.88; Ga 24: -1.82 1.97 -0.59; Ga 44: 2.48 -0.99 -0.86; In 13: 0.17 -0.34 -3.00; O 124: -2.96 1.14 0.65; O 140: 1.88 -2.68 -0.13; O 118: 3.27 -0.66 0.85; O 115: 2.24 1.48 2.23; O 94: 1.02 -1.87 2.82; Ga 27: 0.97 -3.12 1.43; O 75: -2.69 -2.29 -0.71; O 121: -0.71 -3.44 0.89; O 97: -1.22 -1.82 -3.06; In 1: -2.97 -0.78 -2.17; O 73: -2.26 -1.22 2.76; In 22: 2.10 2.17 -2.27; O 139: 1.94 -1.92 -2.65; Ga 33: -3.00 0.42 2.37; Zn 56: -0.18 1.53 4.70", "about_this_form": ["Its H is bonded as at charge +1, and metals nearby trap the two further electrons. Except in Ga-rich films with no In, such forms nearly always lie over their site's form at +1 in HSE06, even with the Fermi level at the conduction edge.", "The film doesn't go back once this defect is undone, so its changes include a lasting rearrangement."], "atoms": [{"line": "O 1s of atom 83", "is": "a hydroxyl's O", "neighbours_(and_how_many_O_each_metal_has)": "Zn at 2.00 Å (4 O), In at 2.17 Å (3 O); H at 0.976 Å", "from_the_defect_Å": 0.98, "in_the_perfect_film": "Ga at 1.86 Å (4 O), Zn at 1.93 Å (4 O), In at 2.11 Å (5 O)", "moved_from_there_Å": 2.65, "initial-state_shift_in_r²SCAN_eV": -0.2, "of_which_the_change_from_the_perfect_film_eV": 0.37, "shift_with_the_hole_eV": {"r²SCAN": 0.29, "LAK": 0.42, "HSE06": 0.23}}, {"line": "In 3d of atom 16", "is": "a metal with a share of the trapped electrons", "neighbours": "O at 2.12, 2.14 and 2.17 Å; nearest metal Zn at 2.62 Å", "from_the_defect_Å": 2.55, "in_the_perfect_film": "O at 2.11, 2.12, 2.12, 2.12 and 2.28 Å; nearest metal Ga at 2.95 Å", "moved_from_there_Å": 1.21, "s_electrons_gained_in_r²SCAN": 0.19, "initial-state_shift_in_r²SCAN_eV": 0.16, "of_which_the_change_from_the_perfect_film_eV": 0.23, "shift_with_the_hole_eV": {"r²SCAN": -0.28, "LAK": -0.31, "HSE06": -0.3}}, {"line": "Zn 2p of atom 56", "is": "a metal with a share of the trapped electrons", "neighbours": "O at 1.91 and 1.93 Å; nearest metal In at 2.62 Å", "from_the_defect_Å": 4.95, "in_the_perfect_film": "O at 1.93, 1.94, 2.03 and 2.07 Å; nearest metal Zn at 2.99 Å", "moved_from_there_Å": 0.95, "s_electrons_gained_in_r²SCAN": 0.08, "initial-state_shift_in_r²SCAN_eV": 0.79, "of_which_the_change_from_the_perfect_film_eV": 0.84, "shift_with_the_hole_eV": {"r²SCAN": 0.25, "LAK": 0.21, "HSE06": 0.26}}], "other_atoms_within_4_Å": {"columns": "the atom (and its neighbours), its distance from the defect in Å, its initial-state shift in r²SCAN, and the change in that from the perfect film, in eV", "rows": ["O 76 (In2Ga) 1.93 -0.20 -0.12", "O 119 (InGa2) 2.45 -0.05 0.04", "O 99 (In2Ga) 2.53 -0.55 -0.06", "Zn 70 (4 O) 2.59 -0.48 -0.19", "Ga 24 (4 O) 2.75 0.07 -0.13", "Ga 44 (5 O) 2.80 0.27 0.07", "In 13 (6 O, was 5 O) 3.02 0.08 0.06", "O 124 (Ga3, was InGa2) 3.24 -0.14 0.01", "O 140 (Ga3) 3.28 0.24 -0.06", "O 118 (In2Ga2) 3.44 0.02 0.05", "O 115 (In3Zn) 3.49 -0.27 -0.14", "O 94 (InGaZn) 3.53 -0.21 -0.42", "Ga 27 (4 O) 3.57 -0.44 -0.12", "O 75 (In2Zn2) 3.61 -0.51 0.01", "O 121 (GaZn2) 3.62 -0.88 -0.19", "O 97 (In2Ga) 3.76 -0.46 0.07", "In 1 (6 O) 3.76 -0.24 -0.03", "O 73 (GaZn3) 3.77 0.53 0.19", "In 22 (6 O, was 5 O) 3.78 -0.04 -0.12", "O 139 (In2Ga2) 3.81 0.06 -0.16", "Ga 33 (4 O) 3.85 0.27 0.54"]}, "initial-state_shifts_in_r²SCAN_of_the_cell's_95_O_other_than_a_hydroxyl's": {"mean_change_from_the_perfect_film_of_the_13_within_4_Å_eV": -0.06, "greatest_eV": {"here": 0.94, "at_the_same_sites_in_the_perfect_film": 0.99}, "number_over_+0.8_eV": {"here": 1, "at_the_same_sites_in_the_perfect_film": 1}}, "rough_addition_to_the_shifts_beside_the_defect_if_it_were_alone,_with_no_background_or_free_carriers,_as_a_point_charge_in_the_film's_calculated_static_permittivity_eV": -0.2, "mean_seconds_for_one_hole_on_16_vCPUs,_with_the_last_two_starting_from_r²SCAN's_orbitals": {"the start in PBEsol": 245, "r²SCAN": 438, "LAK": 522, "HSE06": 2769}, "run_times": ["r²SCAN ground state, with core levels and field gradients, in VASP, 2 runs (168 to 169 atoms): 492 to 803 s each on 16 vCPUs (AMD EPYC).", "single points with a core hole in r²SCAN, then LAK, then HSE06, in VASP, 3 runs (169 atoms): 3,654 to 4,166 s each on 16 vCPUs (AMD EPYC, Intel Xeon).", "LAK ground state, with core levels and field gradients, in VASP (169 atoms): 824 s on 16 vCPUs (Intel Xeon).", "HSE06 ground state, with core levels and field gradients, in VASP (169 atoms): 3,112 s on 16 vCPUs (AMD EPYC)."]}